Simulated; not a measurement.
{"formula": "KLiS5", "space_group": "P-1", "property": "band gap", "method": {"name": "HSE06, without phonons or spin–orbit coupling, but for the values that name the coupling", "program": "dft", "known_error": "In our tests on 27 semiconductors to which it gave under 1 eV, HSE06 missed the measured gap by 0.2 eV on average."}, "notes": ["HSE06's band edges were sought on its k-mesh, at points where the ground state's bands lie at or near their edges, and where its own levels pointed to a narrower gap. So a place that symmetry doesn't fix is usually taken from those bands, and is only rough.", "The change that spin–orbit coupling makes to the gap is from HSE06 made self-consistent with it.", "Coordinates of k are in the reciprocal axes of the conventional cell."], "caution": "The crystal's structure or ground state is in some doubt; see the notes after the results.", "values": {"band_gap_eV": 0.51, "gap_type": "indirect", "valence_top_at": "zone-boundary point k = (0.5, 0, 0.5)", "conduction_bottom_at": "near k = (0.13, −0.5, 0)", "least_direct_gap_eV": 0.79, "least_direct_gap_at": "zone-boundary point k = (0.5, 0.5, 0.5)", "band_gap_with_spin_orbit_eV": 0.51, "least_direct_gap_with_spin_orbit_eV": 0.79}, "structure": {"cell": {"a": 5.234, "b": 6.389, "c": 10.206, "alpha": 76.86, "beta": 76.02, "gamma": 88.79}, "sites": [["K", "2i", 0.256, 0.4411, 0.694], ["Li", "1a", 0, 0, 0], ["Li", "1f", 0.5, 0, 0.5], ["S", "2i", 0.1606, 0.2454, 0.4286], ["S", "2i", 0.1622, 0.8143, 0.4181], ["S", "2i", 0.2419, 0.9029, 0.7813], ["S", "2i", 0.3461, 0.7578, 0.0901], ["S", "2i", 0.4761, 0.1807, 0.1099]], "relaxed_in": "r²SCAN+rVV10", "starting_structure": "a calculated one from the Alexandria database"}, "ground_state": {"method": "r²SCAN+rVV10", "program": "dft", "energy_above_hull_meV_per_atom": 72, "band_gap_eV": 0.0, "magnetic_order": "none"}, "notes_on_the_results": {"notes": ["The structure was relaxed as a metal's, since r²SCAN+rVV10 leaves it no gap.", "The remaining notes are on the crystal's structure and ground state.", "The ground state's bands, in r²SCAN+rVV10, touch or overlap only slightly, and that functional can close a real gap."]}, "run_times": {"this_property": ["HSE06 single point with band energies, 2 runs (14 atoms, 60 k-points): 23 s (bands at 7 k-points) and 26 s (bands at 6 k-points) on 32 vCPUs (Intel Xeon).", "HSE06 single point with band energies, 4 runs (14 atoms): from 11 s (12 k-points, bands at 4 k-points) to 24 s (32 k-points, bands at 4 k-points) on 16 vCPUs (Intel Xeon), summing to 72 s.", "r²SCAN+SOC single point with band energies (14 atoms, 90 k-points, with a search for the band edges over many further k-points): 41 s on 16 vCPUs (Intel Xeon).", "HSE06+SOC single point with band energies, 2 runs (14 atoms, 32 k-points): 3.4 min (bands at 3 k-points) and 3.7 min (bands at 7 k-points) on 16 vCPUs (Intel Xeon).", "r²SCAN single point (14 atoms, 36 k-points): 9 s on 4 vCPUs (Intel Xeon).", "r²SCAN single point, 2 runs (14 atoms): 7 s (140 k-points) and 17 s (288 k-points) on 16 vCPUs (Intel Xeon).", "r²SCAN single point with band energies, 2 runs (14 atoms, 162 k-points): 17 s (bands at 22 k-points) and 19 s (bands at 365 k-points) on 16 vCPUs (Intel Xeon).", "Together these used 3.1 vCPU-hours."]}}